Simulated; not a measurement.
{"property": "energy of a planar fault", "host": "TaSi2", "host_structure": "C40", "fault": "stacking fault on (0 0 0 1), with a shift of 1/6[2 -1 -1 0]", "series": ["The stacking fault on (0 0 0 1), with a shift of 1/6[2 -1 -1 0] in C40 crystals", "Planar faults in C40 TaSi2"], "definition": "The energy is the excess over the perfect crystal, for each unit of the fault's area.", "method": "r²SCAN, with plane waves and PAW, in a periodic cell of 36 atoms with no vacuum, and one fault in its 26 Å. The learned potential PET-MAD relaxed 4 shaken starts, and 4 in cells doubled in the plane. r²SCAN relaxed the ideal structure, the potential's lowest and a shake of the best, with the atoms and the cell's third vector free. No atom was added or removed. The plane waves faded out smoothly about a cutoff of 330 eV, with Gaussian smearing of 0.2 eV, and energies are taken to zero width. It was relaxed on 9×9×2 (generalised) k-points, and its energy is on 17×17×3 (generalised). The DFT code's search for lower electronic states ran on each final structure, on the coarser mesh, and included magnetic ones. PBEsol, RPBE and LDA repeated it as single points on r²SCAN's structures, at 300, 300 and 300 eV. The structures were scaled by 0.998 for PBEsol, 1.011 for RPBE and 0.992 for LDA, which brings the pure host to that functional's own volume. There is no spin–orbit coupling, and no vibration or temperature. Neighbours are listed out to 3.11 Å, or to 1.22 times the nearest one's distance if that is more.", "known_errors": "This method missed its check against measurements. On 15 faults in eight ordered metals the median error was 41% (57 mJ/m²), 13 were too high, seven of them twofold or more, and only 52 of 75 pairs were in the right order. Cells half as long again moved 14 faults' energies by 1.2 mJ/m² (0.5%) on average, and at most by 9 (2.5%). A search with about three times the starts changed none of 19 boundaries drawn at random. A metal's expansion is an estimate, corrected by the finer mesh's stress and a guessed stiffness, and can differ by 0.05 Å from its relaxed structure's.", "fault_energy_mJ_per_m2": {"r2SCAN": 368, "PBEsol": 347, "RPBE": 327, "LDA": 364}, "agreement": "The methods agree on the sign. They span 41, or 12% of their mean size.", "at_the_fault_r2SCAN": {"energy_for_each_cell_of_the_plane_meV": 454.3, "area_of_that_cell_ang2": 19.76, "on_the_coarser_mesh_mJ_per_m2": 345, "expansion_along_the_normal_ang": 0.12, "nearest_inequivalent_atoms": [{"element": "Ta", "height_ang": -5.49, "neighbours_ang": "4 Si at 2.607, 2 Si at 2.721, 2 Si at 2.730, 2 Si at 2.822", "bader_charge_e": 0.95}, {"element": "Si", "height_ang": -3.31, "neighbours_ang": "1 Si at 2.538, 1 Si at 2.553, 1 Si at 2.574, 1 Ta at 2.582, 1 Ta at 2.606, 2 Ta at 2.713, 1 Ta at 2.849, 1 Si at 2.850, 1 Si at 2.858", "bader_charge_e": -0.48}, {"element": "Ta", "height_ang": -3.3, "neighbours_ang": "2 Si at 2.615, 2 Si at 2.623, 4 Si at 2.713, 2 Si at 2.849", "bader_charge_e": 0.95}, {"element": "Ta", "height_ang": -1.16, "neighbours_ang": "2 Si at 2.582, 2 Si at 2.677, 2 Si at 2.698, 2 Si at 2.718, 2 Si at 2.861", "bader_charge_e": 0.93}, {"element": "Si", "height_ang": -1.11, "neighbours_ang": "2 Si at 2.553, 1 Si at 2.600, 1 Ta at 2.623, 1 Ta at 2.635, 1 Ta at 2.698, 1 Ta at 2.718, 1 Si at 2.848, 1 Ta at 2.861, 1 Si at 2.885", "bader_charge_e": -0.46}, {"element": "Ta", "height_ang": 1.11, "neighbours_ang": "4 Si at 2.636, 4 Si at 2.745, 2 Si at 2.783", "bader_charge_e": 0.92}, {"element": "Si", "height_ang": 1.13, "neighbours_ang": "2 Si at 2.601, 1 Ta at 2.662, 1 Ta at 2.677, 1 Si at 2.707, 2 Ta at 2.745, 2 Si at 2.784, 1 Ta at 2.783", "bader_charge_e": -0.48}, {"element": "Si", "height_ang": 3.35, "neighbours_ang": "1 Si at 2.542, 1 Si at 2.601, 1 Si at 2.606, 1 Ta at 2.625, 1 Ta at 2.638, 1 Ta at 2.698, 1 Ta at 2.744, 1 Si at 2.793, 1 Ta at 2.834, 1 Si at 2.881", "bader_charge_e": -0.45}, {"element": "Ta", "height_ang": 3.39, "neighbours_ang": "2 Si at 2.579, 2 Si at 2.662, 2 Si at 2.698, 2 Si at 2.744, 2 Si at 2.834", "bader_charge_e": 0.93}]}, "starts_on_the_coarser_mesh_r2SCAN": [{"start": "the ideal structure", "atoms": 36, "energy_mJ_per_m2": 345, "sideways_move_from_the_ideal_ang": 0.0, "ended": "as the one given"}, {"start": "the potential's lowest", "atoms": 36, "energy_mJ_per_m2": 345, "sideways_move_from_the_ideal_ang": 0.0}, {"start": "a shake of the best", "atoms": 36, "energy_mJ_per_m2": 345, "sideways_move_from_the_ideal_ang": 0.0}], "perfect_crystal_r2SCAN": {"space_group": "P6_222 (180)", "unstrained_cell_to_which_the_indices_refer": {"a_ang": 4.776, "b_ang": 4.776, "c_ang": 6.558, "alpha": 90.0, "beta": 90.0, "gamma": 120.0}, "bulk_modulus_at_fixed_shape_and_sites_GPa": 196, "atoms": [{"element": "Ta", "neighbours_ang": "4 Si at 2.603, 4 Si at 2.724, 2 Si at 2.825", "bader_charge_e": 0.94}, {"element": "Si", "neighbours_ang": "2 Si at 2.549, 2 Ta at 2.603, 1 Si at 2.622, 2 Ta at 2.724, 1 Ta at 2.825, 2 Si at 2.828", "bader_charge_e": -0.47}]}, "structure_r2SCAN": {"space_group": "C2 (5)", "cell_ang": [[4.776, 0.0, 0.0], [2.388, 4.136, 0.0], [-1.194, 2.068, 26.35]], "atoms_ang": ["Ta 3.582 2.068 1.039", "Si 6.029 3.481 1.039", "Si 1.135 0.655 1.039", "Ta 4.776 4.136 3.226", "Si 4.776 1.311 3.225", "Si 2.388 2.825 3.225", "Ta 1.194 2.068 5.409", "Si 3.525 3.481 5.413", "Si 3.640 0.655 5.413", "Ta 3.582 2.068 7.603", "Si 6.029 3.475 7.599", "Si 1.135 0.662 7.599", "Ta 4.776 4.136 9.797", "Si 0.002 1.287 9.782", "Si 2.386 2.849 9.782", "Ta 1.194 2.068 11.936", "Si 3.571 3.344 11.988", "Si 5.981 4.929 11.988", "Ta 2.388 4.136 14.206", "Si 2.388 1.353 14.222", "Si 4.777 2.783 14.222", "Ta 1.194 2.068 16.492", "Si 3.556 3.371 16.443", "Si 5.996 4.902 16.443", "Ta 4.776 4.136 18.638", "Si 2.321 5.546 18.642", "Si 2.456 2.727 18.642", "Ta 2.388 4.136 20.829", "Si 4.831 5.552 20.826", "Si -0.055 2.721 20.826", "Ta 1.194 2.068 23.018", "Si 3.583 3.379 23.016", "Si 1.194 4.894 23.016", "Ta 4.776 4.136 25.203", "Si 2.330 5.549 25.203", "Si 2.447 2.724 25.203"]}, "run_times": ["r²SCAN relaxation of the perfect crystal, in the DFT code (9 atoms): 55 s on 8 vCPUs (AMD EPYC).", "a search of a boundary's structures on the learned potential PET-MAD (36 atoms): 29 s on 16 vCPUs (AMD EPYC).", "r²SCAN relaxation of a fault, with single points of it and of the perfect crystal, in the DFT code (36 atoms): 494 s on 16 vCPUs (AMD EPYC).", "PBEsol search for the perfect crystal's volume, in the DFT code (9 atoms): 19 s on 8 vCPUs (AMD EPYC).", "PBEsol single points on r²SCAN's structures, in the DFT code (36 atoms): 132 s on 16 vCPUs (AMD EPYC).", "RPBE search for the perfect crystal's volume, in the DFT code (9 atoms): 19 s on 8 vCPUs (AMD EPYC).", "RPBE single points on r²SCAN's structures, in the DFT code (36 atoms): 133 s on 16 vCPUs (AMD EPYC).", "LDA search for the perfect crystal's volume, in the DFT code (9 atoms): 14 s on 8 vCPUs (AMD EPYC).", "LDA single points on r²SCAN's structures, in the DFT code (36 atoms): 125 s on 16 vCPUs (AMD EPYC)."]}